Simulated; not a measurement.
{"formula": "MoRu6Al5", "space_group": "Immm", "property": "surface energy and work function", "of": {"face": "(1 0 0)", "termination": "MoRu6Al5, with MoRu6Al5 at 2.13 Å beneath it as cut"}, "method": {"name": "r²SCAN on a slab", "program": "dft", "known_error": "In our r²SCAN tests, work functions were 0.2 eV too low on average and up to 0.7 (37 faces of 16 crystals), and five elements' mean surface energies within 21% of measurement; compounds' are untested."}, "notes": ["The surface stress is rough: in our test on one face of a metal, it went from 0.8 to 1.9 N/m with the mesh and the thickness.", "The cut breaks 26.2 Ru–Al (2.59 to 2.61 Å), 15.7 Ru–Ru (3.00 Å), 10.5 Al–Al (3.00 to 3.01 Å), 5.2 Mo–Al (2.99 Å) and 5.2 Mo–Ru (2.61 Å) bonds per nm², for the two new faces together.", "The slab is bare and stoichiometric. A learned potential (PET-OMat) chose its cut and starting positions, from which r²SCAN relaxed it. A reconstruction may have been missed, and no other thickness was tried."], "structure": {"cell": {"a": 4.251, "b": 6.004, "c": 12.714}, "sites": [["Mo", "2a", 0, 0, 0], ["Ru", "4h", 0, 0.2471, 0.5], ["Ru", "8l", 0, 0.2511, 0.1667], ["Al", "2d", 0.5, 0, 0.5], ["Al", "4i", 0, 0, 0.3321], ["Al", "4j", 0.5, 0, 0.1656]], "relaxed_in": "r²SCAN", "starting_structure": "a calculated one from the Alexandria database", "slab": {"atoms": 60, "thickness_A": 10.6, "surface_cell": {"a": 6.0, "b": 12.71, "gamma": 90.0}}}, "values": {"surface_energy_J_per_m2": 2.54, "work_function_eV": 4.81, "tensile_surface_stress_averaged_over_directions_N_per_m": 3.4, "outer_atoms_move_out_from_slab_middle_A": {"Mo": -0.04, "Ru": -0.04, "Al": {"least": -0.08, "greatest": 0.16}}}, "ground_state": {"method": "r²SCAN", "program": "dft", "energy_above_hull_meV_per_atom": 0, "magnetic_order": "none"}, "run_times": {"this_property": ["The learned potential PET-OMat, first guess at the structure, which DFT may not use (12 atoms): 14 s on 4 vCPUs (Intel Xeon).", "The learned potential PET-OMat, screening and relaxations of candidate slabs, 3 runs (at most 112 atoms): from 21 s (1 face) to 3.4 min (15 faces) on 16 vCPUs, summing to 4.4 min.", "r²SCAN relaxation in a fixed cell, 5 runs (cell with vacuum): from 26 s (24 atoms, 54 k-points, 4 steps) to 98 s (48 atoms, 27 k-points, 6 steps) on 16 vCPUs, summing to 5.8 min.", "r²SCAN single point, 10 runs: from 10 s (24 atoms, 117 k-points, cell with vacuum) to 3.1 min (48 atoms, 56 k-points, cell with vacuum) on 16 vCPUs, summing to 10 min.", "Together these used 5.5 vCPU-hours.", "These runs were for 5 cuts of its faces together."]}}